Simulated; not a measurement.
{"material": "amorphous Be₀.₆Ta₀.₄O₁.₆ on GaN", "family": "amorphous insulators on GaN and silicon carbide", "design": {"channel": "GaN", "host": "Be", "guest": "Ta", "share": 0.4, "nitrogen": 0}, "what": "one cell of amorphous Be₀.₆Ta₀.₄O₁.₆", "formula": "Be27Ta18O72", "method": "Quenched from the melt with the learned potential PET-MAD, which also gave the vibrations, and relaxed with its cell in r²SCAN (our DFT code). The gap with vibrations is from one snapshot, so its difference from the gap at rest is noisy. A gap is at Γ. It passes over one filled level for every 20 anions, and up to as many empty ones that are spread over fewer than ten atoms. The optical permittivity is from r²SCAN in VASP.", "check_against_measurements": {"summary": "Barriers for holes were compared with 18 photoemission values from three groups, mostly of simple oxides on GaN. A change of insulator within one group's values was 0.63 eV off, against 1.03 eV for predicting no change, but among the metal oxides alone it was hardly better than predicting no change. Barriers for electrons failed the same check (1.6 eV off, no better than no change), and oxynitrides, the interface's own dipole and the other properties are unchecked.", "properties": {"barrier for holes": {"bar": "missed, with an error in a change of 0.63 eV, where 0.5 was allowed and predicting no change gives 1.03", "least_change_taken_as_resolved": "0.65 eV"}}, "failed": {"barrier for electrons": "an error in a change of 1.63 eV, against a bar of 0.50 and 1.60 for predicting no change"}}, "known_limit": "Against 12 measured cases on GaN and SiC, ten of this method's conduction edges were within about 0.8 eV, as often high as low. MgO's was about 3 eV too low, and that of an oxide of Al and Ti 1.5 eV too high. So a change in the barrier for electrons between insulators was no better than predicting none.", "caveats": ["By our own rule, a cell is partly crystallised if its cations' strongest Bragg peak is over half a perfect crystal's. Glassy ones have 0.15 to 0.4 of it, and some lie between.", "The hybrid's gaps of these glasses can miss those of real films by about 2 eV either way. Silica's is 9.9 eV against a measured 8.9 (Afanas'ev and Stesmans, 2000), and MgO's barriers on GaN are 2.3 eV for holes and 0.1 for electrons, against a measured 1.2 and 2.8 (Supardan and colleagues, 2019)."], "quench_ps": 15.0, "partly_crystallised": false, "density_g_cm3": 5.179, "optical_permittivity_zz": 3.27, "gap_ev": {"r2scan": 4.247, "hse06": 5.36, "dielectric_dependent_pbe0": 6.67, "dielectric_dependent_pbe0_with_vibrations": 6.311}, "cations": {"Be": {"anions_around": 3.37, "median_bond_angstrom": 1.569}, "Ta": {"anions_around": 5.556, "median_bond_angstrom": 1.975}}, "largest_force_left_ev_angstrom": 0.039, "structure_from_learned_potential": {"lattice_angstrom": [[11.384, 0.0, 0.0], [0.0, 11.384, 0.0], [0.0, 0.0, 11.384]], "sites_fractional": [["O", 0.551, 0.4932, 0.69], ["O", 0.7248, 0.6099, 0.838], ["O", 0.6848, 0.0366, 0.8002], ["O", 0.5902, 0.2822, 0.5453], ["Be", 0.9881, 0.099, 0.7877], ["O", 0.8053, 0.4037, 0.8556], ["O", 0.6526, 0.2901, 0.7761], ["Be", 0.5798, 0.8626, 0.2872], ["Ta", 0.8905, 0.5522, 0.8587], ["Be", 0.6812, 0.7564, 0.877], ["O", 0.1827, 0.419, 0.4187], ["Be", 0.9225, 0.8183, 0.8528], ["Be", 0.6759, 0.312, 0.2525], ["O", 0.4854, 0.1506, 0.7031], ["Be", 0.9256, 0.3187, 0.2728], ["O", 0.431, 0.509, 0.4573], ["Be", 0.2153, 0.7156, 0.2769], ["Ta", 0.5527, 0.5897, 0.0906], ["Be", 0.3067, 0.0145, 0.6588], ["Be", 0.1989, 0.3933, 0.5558], ["O", 0.3601, 0.5459, 0.8061], ["O", 0.0104, 0.6512, 0.5504], ["O", 0.9346, 0.3207, 0.4102], ["O", 0.0132, 0.0992, 0.6484], ["Be", 0.1413, 0.2254, 0.2002], ["Ta", 0.0485, 0.6967, 0.0882], ["O", 0.1085, 0.3023, 0.6099], ["O", 0.5689, 0.8141, 0.8064], ["O", 0.7886, 0.8416, 0.8997], ["O", 0.3564, 0.7774, 0.9234], ["O", 0.3895, 0.5794, 0.0585], ["Be", 0.3698, 0.2177, 0.6576], ["O", 0.2092, 0.7966, 0.3907], ["Ta", 0.3885, 0.5266, 0.6452], ["Ta", 0.527, 0.7893, 0.5387], ["O", 0.2626, 0.1404, 0.6545], ["Ta", 0.4825, 0.3414, 0.4408], ["Be", 0.4876, 0.7682, 0.9058], ["O", 0.2319, 0.3411, 0.1887], ["O", 0.16, 0.78, 0.1648], ["O", 0.496, 0.2436, 0.0307], ["O", 0.3785, 0.227, 0.4018], ["O", 0.706, 0.0527, 0.0385], ["O", 0.9886, 0.486, 0.7474], ["O", 0.799, 0.365, 0.2273], ["Be", 0.3846, 0.9902, 0.2236], ["Ta", 0.0911, 0.6244, 0.7013], ["O", 0.331, 0.999, 0.3469], ["O", 0.9193, 0.8271, 0.3569], ["O", 0.9999, 0.4431, 0.2294], ["O", 0.6462, 0.1859, 0.2185], ["O", 0.0612, 0.8904, 0.5399], ["Ta", 0.3332, 0.2409, 0.0559], ["Be", 0.1774, 0.8605, 0.6088], ["Ta", 0.1673, 0.4768, 0.2712], ["O", 0.0816, 0.6355, 0.3104], ["Ta", 0.8463, 0.5275, 0.1992], ["O", 0.6986, 0.7951, 0.2882], ["O", 0.4878, 0.8213, 0.3866], ["O", 0.7906, 0.5907, 0.3358], ["O", 0.8653, 0.1617, 0.8419], ["Be", 0.1415, 0.1855, 0.6991], ["Be", 0.7029, 0.6875, 0.3782], ["O", 0.1415, 0.6043, 0.8681], ["Be", 0.5878, 0.2349, 0.6702], ["O", 0.5537, 0.9347, 0.6096], ["O", 0.1699, 0.7649, 0.6983], ["O", 0.8992, 0.7062, 0.1704], ["O", 0.6604, 0.7058, 0.5062], ["O", 0.8431, 0.282, 0.6475], ["O", 0.5336, 0.9663, 0.2114], ["O", 0.2122, 0.5229, 0.6244], ["O", 0.2861, 0.9233, 0.5628], ["O", 0.3849, 0.1329, 0.1784], ["Be", 0.0374, 0.1379, 0.332], ["Be", 0.2976, 0.1305, 0.3464], ["Be", 0.008, 0.1338, 0.0977], ["Ta", 0.3249, 0.9365, 0.9565], ["O", 0.334, 0.9269, 0.1143], ["O", 0.1394, 0.1732, 0.0692], ["Be", 0.1658, 0.121, 0.9351], ["Ta", 0.9627, 0.2455, 0.5485], ["O", 0.9407, 0.6991, 0.7822], ["Be", 0.8018, 0.2715, 0.7794], ["O", 0.0999, 0.1685, 0.8281], ["Be", 0.0132, 0.0152, 0.5425], ["O", 0.2794, 0.3765, 0.9595], ["O", 0.571, 0.3742, 0.3088], ["O", 0.1575, 0.5594, 0.0887], ["Be", 0.2856, 0.9081, 0.4279], ["Ta", 0.8092, 0.0187, 0.9138], ["O", 0.3586, 0.3527, 0.6088], ["Be", 0.4207, 0.5787, 0.3345], ["O", 0.0125, 0.8026, 0.9701], ["O", 0.4137, 0.688, 0.6067], ["Ta", 0.0436, 0.7556, 0.4285], ["O", 0.1627, 0.9755, 0.9408], ["O", 0.713, 0.5399, 0.1037], ["O", 0.985, 0.2017, 0.2175], ["O", 0.9582, 0.9575, 0.829], ["Ta", 0.2693, 0.5374, 0.9529], ["O", 0.309, 0.1333, 0.9375], ["O", 0.9482, 0.0312, 0.0341], ["O", 0.3603, 0.9624, 0.7721], ["Be", 0.033, 0.9441, 0.9563], ["O", 0.9349, 0.5552, 0.0171], ["Ta", 0.6399, 0.4523, 0.8233], ["Be", 0.832, 0.789, 0.2618], ["O", 0.1674, 0.1554, 0.3152], ["O", 0.9737, 0.0984, 0.4436], ["O", 0.4945, 0.0, 0.9478], ["Ta", 0.5641, 0.1012, 0.1128], ["O", 0.5235, 0.6126, 0.2499], ["O", 0.5828, 0.7222, 0.9976], ["O", 0.294, 0.5959, 0.284], ["O", 0.5555, 0.4658, 0.958], ["Ta", 0.5292, 0.9888, 0.7726]]}, "structure_after_r2scan": {"lattice_angstrom": [[11.565, 0.265, 0.165], [0.265, 11.308, -0.027], [0.165, -0.027, 11.414]], "sites_fractional": [["O", 0.5271, 0.5159, 0.7161], ["O", 0.7347, 0.6192, 0.8267], ["O", 0.683, 0.0421, 0.7915], ["O", 0.5946, 0.2581, 0.5437], ["Be", 0.9906, 0.1039, 0.7837], ["O", 0.8135, 0.4102, 0.8352], ["O", 0.6542, 0.3048, 0.7684], ["Be", 0.5852, 0.8625, 0.2868], ["Ta", 0.9022, 0.5476, 0.8576], ["Be", 0.7023, 0.7617, 0.8389], ["O", 0.1718, 0.405, 0.4111], ["Be", 0.9299, 0.8225, 0.8521], ["Be", 0.6807, 0.3064, 0.2503], ["O", 0.4889, 0.1557, 0.7187], ["Be", 0.9254, 0.3174, 0.2704], ["O", 0.4221, 0.4954, 0.4576], ["Be", 0.2037, 0.7062, 0.281], ["Ta", 0.5513, 0.5929, 0.0968], ["Be", 0.3057, 0.019, 0.6573], ["Be", 0.1626, 0.409, 0.5439], ["O", 0.2938, 0.559, 0.7875], ["O", 0.0297, 0.6492, 0.5792], ["O", 0.9365, 0.321, 0.4065], ["O", 0.0219, 0.104, 0.6451], ["Be", 0.1411, 0.2199, 0.1963], ["Ta", 0.0481, 0.6942, 0.0708], ["O", 0.0993, 0.3101, 0.6093], ["O", 0.5797, 0.8119, 0.8095], ["O", 0.7944, 0.8476, 0.876], ["O", 0.3697, 0.7787, 0.9153], ["O", 0.3916, 0.5757, 0.05], ["Be", 0.3757, 0.2208, 0.6735], ["O", 0.2015, 0.7952, 0.3908], ["Ta", 0.3788, 0.5231, 0.6346], ["Ta", 0.5219, 0.7882, 0.539], ["O", 0.2686, 0.1512, 0.6598], ["Ta", 0.4859, 0.3249, 0.4461], ["Be", 0.5022, 0.7796, 0.9176], ["O", 0.2309, 0.3318, 0.1821], ["O", 0.151, 0.7622, 0.1629], ["O", 0.4909, 0.2382, 0.0249], ["O", 0.3824, 0.2189, 0.4], ["O", 0.7002, 0.0446, 0.0261], ["O", 0.0339, 0.484, 0.7824], ["O", 0.8002, 0.3615, 0.2249], ["Be", 0.3848, 0.9827, 0.2169], ["Ta", 0.1207, 0.6286, 0.7272], ["O", 0.3281, 0.992, 0.3409], ["O", 0.9127, 0.8063, 0.3808], ["O", 0.9977, 0.4405, 0.2273], ["O", 0.6464, 0.1849, 0.2053], ["O", 0.0584, 0.8873, 0.5511], ["Ta", 0.3294, 0.2378, 0.0509], ["Be", 0.1754, 0.8663, 0.6143], ["Ta", 0.1612, 0.4713, 0.2675], ["O", 0.0836, 0.6264, 0.3293], ["Ta", 0.8444, 0.5275, 0.2004], ["O", 0.7047, 0.7941, 0.2942], ["O", 0.4956, 0.8254, 0.388], ["O", 0.7896, 0.5858, 0.3411], ["O", 0.8609, 0.1661, 0.8269], ["Be", 0.1425, 0.1941, 0.6982], ["Be", 0.7075, 0.6892, 0.3867], ["O", 0.1367, 0.6493, 0.9122], ["Be", 0.5889, 0.2346, 0.6754], ["O", 0.5493, 0.9315, 0.6134], ["O", 0.1796, 0.7741, 0.7085], ["O", 0.9075, 0.6974, 0.1776], ["O", 0.6568, 0.7003, 0.5131], ["O", 0.8393, 0.2869, 0.6353], ["O", 0.5332, 0.9618, 0.2067], ["O", 0.2103, 0.5215, 0.6039], ["O", 0.2761, 0.9314, 0.5603], ["O", 0.3834, 0.1283, 0.1733], ["Be", 0.0417, 0.1353, 0.3301], ["Be", 0.2998, 0.1277, 0.341], ["Be", 0.0054, 0.1395, 0.0932], ["Ta", 0.3214, 0.9341, 0.9526], ["O", 0.3301, 0.9221, 0.1101], ["O", 0.1356, 0.1744, 0.0646], ["Be", 0.1634, 0.1221, 0.9315], ["Ta", 0.9638, 0.2456, 0.5435], ["O", 0.9566, 0.6966, 0.7907], ["Be", 0.7996, 0.2786, 0.7673], ["O", 0.0973, 0.1722, 0.8263], ["Be", 0.0161, 0.0151, 0.5433], ["O", 0.2883, 0.3777, 0.9533], ["O", 0.5772, 0.3649, 0.3184], ["O", 0.1567, 0.5421, 0.0923], ["Be", 0.275, 0.9076, 0.4241], ["Ta", 0.8072, 0.0248, 0.9002], ["O", 0.3889, 0.3502, 0.6229], ["Be", 0.4101, 0.5657, 0.3348], ["O", 0.9939, 0.821, 0.9812], ["O", 0.407, 0.6844, 0.5936], ["Ta", 0.0443, 0.7461, 0.448], ["O", 0.1595, 0.974, 0.9388], ["O", 0.7126, 0.5493, 0.1105], ["O", 0.9869, 0.1979, 0.2183], ["O", 0.9634, 0.9623, 0.8232], ["Ta", 0.2682, 0.5407, 0.9612], ["O", 0.3045, 0.1292, 0.934], ["O", 0.9416, 0.05, 0.0226], ["O", 0.3635, 0.9658, 0.7673], ["Be", 0.028, 0.9548, 0.9533], ["O", 0.9326, 0.5534, 0.016], ["Ta", 0.6438, 0.4682, 0.8186], ["Be", 0.8393, 0.7787, 0.2743], ["O", 0.1694, 0.1549, 0.3128], ["O", 0.9786, 0.0943, 0.4412], ["O", 0.4911, 0.9908, 0.9461], ["Ta", 0.5622, 0.0987, 0.1092], ["O", 0.5102, 0.6056, 0.2545], ["O", 0.5683, 0.7345, 0.0267], ["O", 0.288, 0.5832, 0.2826], ["O", 0.5726, 0.4709, 0.961], ["Ta", 0.5297, 0.9912, 0.7749]]}, "run_times": ["r²SCAN and HSE06 on the channel's crystal in our DFT code (4 atoms): 11 s on 16 vCPUs (Intel Xeon).", "melt, quench and vibrations of the glass with PET-MAD, 6 runs (117 atoms): 2,863 to 4,003 s each on 4 vCPUs (AMD EPYC).", "r²SCAN relaxation of the glass in our DFT code, 6 runs (117 atoms): 340 to 501 s each on 16 vCPUs (AMD EPYC, Intel Xeon).", "levels of the glass in our DFT code, once with HSE06 and twice with dielectric-dependent PBE0, 6 runs (117 atoms): 192 to 860 s each on 16 vCPUs (AMD EPYC, Intel Xeon).", "melt and quench of the insulator on the channel with PET-MAD, 10 runs (294 atoms): 1,228 to 2,573 s each on 16 vCPUs (AMD EPYC).", "r²SCAN relaxation of the stack in our DFT code, 10 runs (384 atoms): 313 to 788 s each on 16 vCPUs (AMD EPYC, Intel Xeon)."]}